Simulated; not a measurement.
{"formula": "CoS", "space_group": "P4/m", "property": "refractive index and optical absorption", "method": {"name": "r²SCAN by independent particles, moved to HSE06's gap, without excitons, local fields, phonons or spin–orbit coupling", "program": "dft", "known_error": "We have no test on magnets, and in our tests on 54 other crystals with direct gaps over 1.2 eV, it missed the refractive index measured below the gap by 3% on average."}, "notes": ["HSE06 can open a false gap in a magnetic chalcogenide, pnictide or intermetallic compound of V, Cr, Fe, Co or Ni that is really a metal, or make a real gap far too wide: in one of our tests three times the measured one.", "The onsets share the error of HSE06's gap. In our tests on 44 magnetic insulators of 3d metals, HSE06 missed the measured gap, mostly an edge of absorption, by 0.7 eV on average, and was usually too wide.", "The remaining notes are on the crystal's structure and ground state.", "r²SCAN's large moments can open a gap in a chalcogenide or pnictide of Fe, Co or Ni that is really a metal, as FeSe is, though a real gap may also be over twice as wide.", "r²SCAN can choose the wrong magnetic order, or give one to a crystal that really has none."], "caution": "Some of these results are doubtful; see the notes after them.", "structure": {"cell": {"a": 9.886, "c": 3.701}, "sites": [["Co", "4j", 0.0714, 0.3827, 0], ["Co", "4k", 0.1174, 0.714, 0.5], ["S", "4j", 0.1619, 0.59, 0], ["S", "4k", 0.1106, 0.2594, 0.5]], "relaxed_in": "r²SCAN", "starting_structure": "a calculated one from the Alexandria database"}, "values": {"refractive_index_at_long_wavelengths": 2.69, "electronic_permittivity": 7.25, "refractive_index_at_589_nm": 3.17, "refractive_index_at_589_nm_by_polarisation": {"across c": 3.14, "along c": 3.24}, "birefringence_at_long_wavelengths": 0.093, "birefringence_at_589_nm": 0.101, "abbe_number": null, "onset_of_direct_absorption_at_1_per_μm_eV": 2.55, "onset_above_band_gap_eV": 0.01, "onset_of_direct_absorption_at_10_per_μm_eV": 2.62, "direct_absorption_at_589_nm_per_μm": 0, "efficiency_of_an_ideal_solar_cell_0.5_μm_thick_by_direct_absorption_percent": 11.6}, "ground_state": {"method": "r²SCAN", "program": "dft", "energy_above_hull_meV_per_atom": 147, "magnetic_order": "antiferromagnetic"}, "notes_on_the_results": {"notes": ["Every transition is moved up by 1.93 eV, which makes the least direct gap 2.55 eV, as in HSE06. That is also its band gap, to within 0.02 eV.", "The transition across r²SCAN's least direct gap is weak: its Kane energy 2|p|²/m is 0.01 eV, as a mean over polarisations. No transition at that point up to 3.0 eV higher has a mean Kane energy of 1 eV. But absorption is strong just above that gap, so the transition across the least direct gap doesn't describe the edge.", "Up to 10 eV, the mean ε₂, smoothed by 0.1 eV, has peaks of 14 at 3.0 eV and 4.2 at 8.6 eV.", "The mean index rises by 1.0438 from 656 to 486 nm, for an Abbe number of 2.1, which doesn't count, since the crystal absorbs at or near those wavelengths.", "Sunlight (AM1.5G) offers 5.7 mA/cm² above the band gap of 2.54 eV, of which a film 500 nm thick on a mirror, with no reflection at its front, absorbs 5.6. With only the radiative loss of a perfect absorber with that gap, a film's efficiency would be 11.6%. That is as uncertain as the absorption near the edge.", "The shift exceeds the gap that it corrects, so the strength of the absorption near the edge is uncertain. Where that absorption is strong, the index is uncertain too, even at long wavelengths. In a magnet one shift for all transitions is crude, and those within an ion's own shell, which colour many such crystals, are missing. Its magnetic order, with its orbitals, has less symmetry than the given structure, and so adds to any difference between polarisations. Domains, or warmth, would average that part out.", "The remaining notes are on the crystal's structure and ground state.", "The crystal lies 147 meV per atom above another structure of this formula, one from our own calculations in space group F-43m.", "Another structure of this formula, one from the Materials Project in space group P6_3/mmc, lies 8 meV per atom below the crystal.", "In its magnetic order, a distortion shifts atoms by up to 0.04 Å, which is averaged out in the structure that is given."]}, "run_times": {"this_property": ["HSE06 single point with band energies (32 atoms, 3×3×3 k-mesh, bands at 3 k-points, spin-polarised): 4.0 min on 32 vCPUs (Intel Xeon).", "r²SCAN single point with independent-particle optics (32 atoms, 81 k-points, 399 bands, k·p interpolation between the k-points, spin-polarised): 9.6 min on 16 vCPUs (Intel Xeon).", "r²SCAN single point with independent-particle optics (32 atoms, 81 k-points, 1 k-point for the optics, 126 empty bands, spin-polarised): 6.0 min on 16 vCPUs (Intel Xeon).", "Together these used 6.2 vCPU-hours."]}}